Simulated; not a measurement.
{"formula": "Ca2Al2O5", "space_group": "Fmmm", "property": "point defect", "of": {"defect": "Li on Ca's site"}, "method": {"name": "r²SCAN supercell at one k-point, searched from several starting structures in PBEsol, corrected for its size, and set against HSE06's band edges", "program": "VASP 6.6.1, with our DFT code for the band edges and the permittivity, and pydefect 0.10.1 for the correction", "known_error": "Twenty-four acceptors' levels were 0.26 eV from measured ones on average, and mostly too deep, and localised holes were up to 0.8 eV too deep; formation energies were 0.5 eV off for Schottky and Frenkel pairs, nearly all in halides, and a like calculation of neutral oxygen vacancies was 0.8 eV off."}, "notes": ["Charges from +1 to −1 were calculated, in a supercell of 90 atoms whose images lie 11.0 Å apart. There, at one mean-value k-point, away from Γ, VASP relaxed ten defect structures with PBEsol, and then, with r²SCAN, the best at each charge that the defect held. A relaxation stops, often at its first step in the second functional, once it is predicted to gain under 4 meV more in the first or 8 meV in the second, and that gain is counted. One that runs out of steps may have up to 50 meV left. The size correction (after Kumagai and Oba) uses a static permittivity of 9.8 to 11.7 by axis.", "The remaining notes are on the crystal's structure and ground state.", "The crystal lies 28 meV per atom above another structure of this formula, a measured one (COD 9002389) in space group Ima2.", "The gap in r²SCAN is typically 20 to 30% too narrow, by our tests."], "caution": "Some of these results are doubtful; see the notes after them.", "values": {"host_band_gap_eV": 5.16, "stable_charges": [0, -1], "further_charges_may_be_stable": true, "transition_levels": [{"charges": "0/-1", "above_valence_band_eV": 1.06, "below_conduction_band_eV": 4.1, "kind": "hole localised at the defect"}], "formation_energy_with_fermi_level_at_valence_band_top_eV": {"0": 1.66, "-1": 2.72}, "formation_energy_with_fermi_level_in_mid_gap_eV": 0.14, "growth_for_these_energies": {"favours_the_defect": "most", "chemical_potentials_from_elements_at_0_K_eV": {"Li": -2.88, "Ca": -5.34}, "in_equilibrium_with": ["the phases into which the crystal would decompose, in its place", "O₂ gas at 1000 K and 1 bar", "solid CaO from the Materials Project", "solid Ca₅Al₆O₁₄ from the Materials Project", "solid LiAlO₂ from the Materials Project"]}, "unpaired_electrons": {"0": 1, "-1": 0}, "capture_of_a_carrier": {"charge_before": 0, "captures": "electron", "zero_phonon_line_eV": 4.1, "relaxation_energy_eV": 1.07, "mean_phonon_energy_meV": 71, "huang_rhys_factor": 15.1, "classical_barrier_to_nonradiative_capture_eV": 2.15, "emission_peak_if_radiative_eV": 3.03, "emission_width_at_300_K_eV": 0.69}}, "structure": {"cell": {"a": 7.439, "b": 7.616, "c": 14.447}, "sites": [["Ca", "16m", 0, 0.227, 0.1437], ["Al", "8d", 0.25, 0, 0.25], ["Al", "8g", 0.3232, 0, 0], ["O", "8f", 0.25, 0.25, 0.25], ["O", "8h", 0, 0.3356, 0], ["O", "8i", 0, 0, 0.2619], ["O", "16n", 0.2185, 0, 0.1082]], "relaxed_in": "r²SCAN", "starting_structure": "a calculated one from the Alexandria database"}, "ground_state": {"method": "r²SCAN", "program": "our DFT code", "energy_above_hull_meV_per_atom": 28, "magnetic_order": "none"}, "notes_on_the_results": {"notes": ["Aligned by the mean electrostatic potential, HSE06's valence-band top lies 0.80 eV below r²SCAN's, and its conduction-band bottom 0.19 eV above r²SCAN's, whose gap is 4.16 eV with the supercell's settings. Unless it is said below, a deep level stays put while those edges move, so its depth changes by that edge's shift.", "At the level (0/−1) the hole is localised on a single O (one with 2 Al and 3 Ca neighbours). Its energy is taken from the orbital that it empties, in the distorted cell with that orbital filled, since r²SCAN would spread it out, and moves with the valence-band top from r²SCAN to HSE06. It isn't known whether the defect can turn positive, since no starting structure put a second hole into the first one's distortion.", "At a charge of −1, it has 4 O at 1.99 to 2.40 Å, where Ca had 7 O at 2.23 to 2.49 Å (of which 3 O are now 2.71 to 3.11 Å away), and lies 0.6 Å off the site. At a charge of 0 the defect has the localised hole. 63% of its orbital is on one O, with 28% in all on four more O nearby. The first O's 2 bonds to Al, of 1.85 Å, lengthen by 0.07 Å, and its 3 bonds to Ca, of 2.36 to 2.44 Å, lengthen by between 0.07 and 0.12 Å.", "These energies put the crystal 26 meV per atom above its competing phases of other formulas, which is within the functional's error, so it is taken as level with them, which narrows the chemical potentials' range or fixes them.", "At a charge of 0 the defect can capture an electron from the conduction-band bottom, which frees 4.10 eV. The atoms then move, by 1.4 amu^½ Å in mass-weighted distance, and give 1.07 eV to phonons, so the emission peaks at 3.03 eV. Of that relaxation, 0.40 eV is the correction for the cell's size, mostly for the ions' polarisation beyond it. The motion and its forces are only those within the cell. By the forces that set off that motion, the phonons' mean energy is 71 meV, and so the Huang–Rhys factor is 15. That makes the band 0.65 eV wide at half its height in the cold, and 0.69 eV at 300 K. The two states' parabolas cross 2.1 eV up, which is the classical barrier to capture without light. Any error in HSE06's gap passes into these energies. Stiff modes rule the phonons' mean energy, so the Huang–Rhys factor is a lower bound. In our tests in GaN, this method's emission peaks were 0.15 to 0.9 eV too low.", "By this method a hole also traps itself in the perfect crystal, by 0.36 eV, so no more than the rest of its depth binds it to the defect.", "With the Fermi level at the valence-band top, the formation energy is 4.77 eV at a charge of +1. By these runs that charge is never stable, and in a larger cell the defect may not keep it.", "O₂ is taken as no richer than at 1000 K and 1 bar, and all else is at 0 K. With the Fermi level less than 2.43 eV below the conduction-band bottom its energy is below zero, so it would form until it had pushed the Fermi level back.", "Only the nearest neighbours are listed, so longer bonds may be left out. HSE06 often makes so wide a gap too narrow, by a few tenths of an eV or, in the widest, by over 2 eV, so levels may lie further from one edge or both than is given, and one just inside the true gap may be missed. The edges' error also passes into the formation energies of charged states, and of those with a shallow or localised carrier."]}, "run_times": {"this_property": ["Our DFT code, r²SCAN single point (18 atoms, 45 k-points): 8 s on 4 vCPUs (AMD EPYC).", "Our DFT code, HSE06 single point (18 atoms, 32 k-points): 25 s on 16 vCPUs (AMD EPYC).", "Our DFT code, r²SCAN single point with band energies (18 atoms, 96 k-points, bands at 4 k-points): 15 s on 4 vCPUs (AMD EPYC).", "Our DFT code, r²SCAN DFPT Γ-point phonons, permittivity and Born charges with their ground state (18 atoms, 45 k-points, further k-points of its own for the field's response): 24 s on 16 vCPUs (AMD EPYC).", "pydefect, finite-size charge corrections, 19 runs: 2 to 4 s each on 4 vCPUs (AMD EPYC), summing to 45 s.", "Its runs, timed or not, include those on the perfect crystal, and any on an element, but not those behind its hull of competing phases."]}}